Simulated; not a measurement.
{"film": "amorphous In–Ga–Zn oxide (In:Ga:Zn = 2:1:2)", "defect": "an oxygen vacancy", "method": "Plane-wave PAW DFT in VASP 6.6.1, with the potentials In_d, Ga_d_GW, Zn, O and H, at 450 eV, in a periodic amorphous cell of about 72 metal atoms, made self-consistent at the one k-point (¼, ¼, ¼). Each run begins with a rough one in PBEsol, which in a charged cell gives a BRMIX warning, as it starts from neutral atoms. Every run is a single point at a structure that r²SCAN relaxed in our DFT code, in a cell that a learned potential had quenched. A defect's structure is a minimum from a search about one site. It needn't be the lowest there, nor its charge the stable one. The cell has one defect for about 100 O, and a uniform background cancels any charge. Its O are matched to the perfect film's by the least movement, which also names any vacant site, and a distance from the defect is from the nearest of that site and its H. r²SCAN and LAK are meta-GGAs, and HSE06 is a screened hybrid. A hyperfine coupling, as ESR or ENDOR sees it, is between the cell's one unpaired electron and a nucleus, with the atoms at rest, scalar relativity and no spin–orbit coupling. It has an isotropic (Fermi contact) part and a dipolar one, and its principal values include both. The core's polarisation is included for O, and left out for the metals. The nuclear g-factors are 5.586 for ¹H, −0.758 for ¹⁷O, 1.231 for ¹¹⁵In, 1.344 for ⁶⁹Ga and 0.350 for ⁶⁷Zn, from PySCF's table. An atom's spin is that within its own sphere, so the atoms' spins add up to less than one, and H's small sphere holds only about 37% of a neutral H atom's. The spread is the share of the atoms over which the spin lies, by the participation ratio of their spins' sizes. The pattern's standard deviation is that in field of all the ESR lines together, resolved splittings included, from the couplings of all the cell's In, Ga and H, taken as those isotopes, over all directions, at a g of 2 and in a much greater field. It isn't one line's width, and where one nucleus gives most of it, ESR may see separate lines. In, Ga and Zn count as bonded to O within 2.65, 2.35 and 2.5 Å, and to H within 2.45, 2.2 and 2.25, and H to O within 1.3.", "film's_making": "The film is modelled by 7 cubic, periodic and stoichiometric cells of 161 atoms, with no surface and no hydrogen of their own. A learned potential cooled each from a melt, at 10 K/ps from 1,900 to 700 K, at no pressure. 1 more of this film's cells was dropped for beginning to crystallise. r²SCAN relaxed the cells to zero pressure, though a cube keeps a shear stress of about 1 GPa, and aged them: it put a vacancy (neutral, and +2) or a proton at each O, or a hydride beside each metal atom, relaxed, undid that and relaxed again, and kept any form that was over 0.04 eV lower with no O–O or metal–metal bond. A wider search can still find lower ones. A sputtered or ALD film isn't made so, and its structure may differ.", "known_errors": "Such a form is almost never the stable one, and many sites have none. Of about 2,100, 99% lay over the mean of the two neighbouring charges in HSE06, and a neutral H atom by 1.7 to 3.2 eV. In eight small radicals in r²SCAN, each element's largest principal values were on average within 3% of those of PySCF with all electrons. In another, whose spin lies in a p orbital of O, r²SCAN's isotropic part there was 50% too large, and HSE06's 4%. At a Zn with spin in its d shell, the core's term that is left out can exceed the isotropic coupling. In six defects' cells in r²SCAN, four k-points moved the largest isotropic coupling by at most 3%, though in three the gap closed, so a larger cell, which wasn't tried, might not hold the electron so. LAK's and HSE06's values are at r²SCAN's structure, and would differ at their own. No second code has repeated a film.", "lab_check": "Against the largest principal values at ten nuclei, of interstitial Zn in ZnSe, H in CaF₂, muonium in MgO and the radicals ZnH, GaO and InO, HSE06's median miss was 5%, with eight within 30%, which passes our bars of 15% and three quarters. r²SCAN's was 5%, and LAK's 6%. But the only Ga and In among them, in GaO and InO, were 46 and 68% too small in HSE06, 30 and 44% in r²SCAN, and 10 and 12% in LAK. We found no measured coupling of a vacancy, or in a film.", "series": "Hyperfine couplings: oxygen vacancies in amorphous In–Ga–Zn oxide (In:Ga:Zn = 2:1:2)", "cell": {"name": "cell 2, site 106", "atoms_with_no_defect": "In28 Ga14 Zn28 O91", "side_Å": 12.71, "film's_density_g/cm³": 6.03}, "charge": "+1", "metals_about_the_vacant_site_in_the_perfect_film": "Ga2Zn", "atoms_within_4_Å_of_the_defect_or_described_below,_by_their_numbers_in_this_cell,_xyz_in_Å": "the vacant site: 0.00 0.00 0.00; Ga 30: 1.09 -0.95 -0.76; Ga 38: 0.20 1.22 1.43; Zn 47: -1.85 -1.01 0.26; O 101: -1.54 1.69 1.05; O 91: -2.26 -0.06 -1.38; O 114: 1.74 -1.94 0.67; O 143: 2.20 0.13 -1.76; O 115: 0.27 -2.36 -1.60; O 152: 0.82 0.17 2.80; O 78: -0.16 2.58 -1.51; Zn 62: 0.47 -1.80 2.35; O 134: -1.64 -1.38 2.14; In 10: -2.26 2.08 -0.90; O 126: 1.20 2.72 1.32; In 12: 0.96 1.52 -2.99; O 116: -2.49 -2.79 -0.37; Zn 58: -1.73 -0.46 -3.32; Zn 48: 0.88 3.66 -0.36; O 73: 0.11 -0.24 -3.84; In 2: 3.63 -2.85 1.32; In 20: 0.99 -3.89 -0.03", "about_this_form": ["A wider search in r²SCAN has since found a lower form at this site and charge."], "electrons": "one more than O²⁻, OH⁻, H⁻ and H₂ need", "spin's_spread": {"r²SCAN": 0.068, "LAK": 0.067, "HSE06": 0.06}, "atom_with_the_most_spin_in_its_sphere": {"r²SCAN": "Ga 30", "LAK": "Ga 30", "HSE06": "Ga 30"}, "nuclei,_which_are_any_H_and_the_atoms_with_the_most_spin_or_contact_density": [{"nucleus": "⁶⁹Ga of atom 30", "neighbours": "O at 1.83, 1.84 and 1.86 Å; nearest metal In at 3.04 Å", "from_the_defect_Å": 1.63, "in_the_perfect_film": "O at 1.82, 1.84, 1.85 and 1.86 Å; nearest metal In at 3.01 Å", "moved_from_there_Å": 0.19, "spin_in_s,_p_and_d": {"r²SCAN": "0.051 0.075 0.012", "LAK": "0.051 0.074 0.011", "HSE06": "0.052 0.078 0.014"}, "isotropic_coupling_MHz": {"r²SCAN": 960, "LAK": 970, "HSE06": 974}, "principal_values_MHz": {"r²SCAN": [905, 909, 1065], "LAK": [911, 915, 1084], "HSE06": [917, 921, 1084]}}, {"nucleus": "⁶⁹Ga of atom 38", "neighbours": "O at 1.80, 1.83 and 1.84 Å; nearest metal Zn at 3.08 Å", "from_the_defect_Å": 1.89, "in_the_perfect_film": "O at 1.83, 1.85, 1.87 and 1.88 Å; nearest metal Zn at 3.07 Å", "moved_from_there_Å": 0.07, "spin_in_s,_p_and_d": {"r²SCAN": "0.017 0.039 0.012", "LAK": "0.015 0.037 0.012", "HSE06": "0.017 0.040 0.013"}, "isotropic_coupling_MHz": {"r²SCAN": 313, "LAK": 287, "HSE06": 298}, "principal_values_MHz": {"r²SCAN": [281, 285, 374], "LAK": [252, 255, 353], "HSE06": [266, 268, 360]}}, {"nucleus": "¹⁷O of atom 143", "neighbours_(and_how_many_O_each_metal_has)": "Ga at 1.84 Å (3 O), Zn at 2.01 Å (4 O), In at 2.23 Å (5 O), Ga at 2.31 Å (5 O)", "from_the_defect_Å": 2.82, "in_the_perfect_film": "Ga at 1.85 Å (4 O), Zn at 2.02 Å (4 O), Ga at 2.13 Å (5 O), In at 2.25 Å (5 O)", "moved_from_there_Å": 0.15, "spin_in_s,_p_and_d": {"r²SCAN": "0.004 0.049 0.000", "LAK": "0.005 0.054 0.000", "HSE06": "0.005 0.048 0.000"}, "isotropic_coupling_MHz": {"r²SCAN": -38.9, "LAK": -40.4, "HSE06": -38.4}, "principal_values_MHz": {"r²SCAN": [-28.8, -29.0, -58.9], "LAK": [-30.1, -30.5, -60.5], "HSE06": [-28.4, -28.7, -58.1]}}, {"nucleus": "¹⁷O of atom 114", "neighbours_(and_how_many_O_each_metal_has)": "Ga at 1.86 Å (3 O), Zn at 2.12 Å (5 O), In at 2.20 Å (5 O), In at 2.20 Å (6 O)", "from_the_defect_Å": 2.69, "in_the_perfect_film": "Ga at 1.86 Å (4 O), In at 2.14 Å (5 O), In at 2.17 Å (6 O), Zn at 2.20 Å (5 O)", "moved_from_there_Å": 0.14, "spin_in_s,_p_and_d": {"r²SCAN": "0.005 0.043 0.000", "LAK": "0.005 0.045 0.000", "HSE06": "0.005 0.041 0.000"}, "isotropic_coupling_MHz": {"r²SCAN": -41.5, "LAK": -43.5, "HSE06": -43.9}, "principal_values_MHz": {"r²SCAN": [-32.7, -32.9, -58.9], "LAK": [-34.7, -35.0, -60.9], "HSE06": [-34.9, -35.3, -61.4]}}, {"nucleus": "¹¹⁵In of atom 2", "neighbours": "O at 2.09, 2.10, 2.12, 2.16 and 2.20 Å; nearest metal Zn at 3.01 Å", "from_the_defect_Å": 4.8, "in_the_perfect_film": "O at 2.08, 2.10, 2.14, 2.14 and 2.17 Å; nearest metal Zn at 3.03 Å", "moved_from_there_Å": 0.04, "spin_in_s,_p_and_d": {"r²SCAN": "0.002 0.002 0.001", "LAK": "0.002 0.002 0.001", "HSE06": "0.002 0.002 0.001"}, "isotropic_coupling_MHz": {"r²SCAN": 59.5, "LAK": 50.8, "HSE06": 57.4}, "principal_values_MHz": {"r²SCAN": [56.3, 56.9, 65.2], "LAK": [47.5, 48.0, 56.8], "HSE06": [54.2, 54.6, 63.4]}}, {"nucleus": "¹¹⁵In of atom 20", "neighbours": "O at 2.10, 2.10, 2.19, 2.20, 2.23 and 2.31 Å; nearest metal Ga at 3.04 Å", "from_the_defect_Å": 4.02, "in_the_perfect_film": "O at 2.09, 2.09, 2.17, 2.19, 2.24 and 2.33 Å; nearest metal Ga at 3.01 Å", "moved_from_there_Å": 0.04, "spin_in_s,_p_and_d": {"r²SCAN": "0.001 0.000 0.000", "LAK": "0.001 0.000 0.000", "HSE06": "0.001 0.000 0.000"}, "isotropic_coupling_MHz": {"r²SCAN": 27.9, "LAK": 19.4, "HSE06": 28.3}, "principal_values_MHz": {"r²SCAN": [26.9, 27.7, 29.2], "LAK": [18.4, 19.2, 20.6], "HSE06": [27.2, 27.9, 29.8]}}], "ESR_pattern's_standard_deviation_mT": {"whole": {"r²SCAN": 41.4, "LAK": 41.2, "HSE06": 41.6}, "without_the_nucleus_that_adds_most": {"r²SCAN": 15.3, "LAK": 13.7, "HSE06": 14.5}}, "run_times": ["r²SCAN single point with spin, and hyperfine couplings, in VASP (160 atoms): 2,485 s on 16 vCPUs (AMD EPYC).", "LAK single point with spin, and hyperfine couplings, in VASP (160 atoms): 2,707 s on 16 vCPUs (Intel Xeon).", "HSE06 single point with spin, and hyperfine couplings, in VASP (160 atoms): 3,175 s on 32 vCPUs (Intel Xeon)."]}